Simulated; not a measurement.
{"formula": "BaGaBi3", "space_group": "Pmn2_1", "property": "electric field gradients and quadrupole couplings", "method": {"name": "r²SCAN+rVV10", "program": "dft", "known_error": "In our tests on 74 crystals, 83 quadrupole couplings of various elements lay typically 10% from the measured ones, and within 25% four times in five, though small ones can be far off."}, "notes": ["The gradients are for atoms at rest. Vzz is the tensor's principal value of largest size. A coupling is the size of eQVzz/h, for the isotope's tabulated quadrupole moment Q (Stone, IAEA, INDC(NDS)-0833, 2021, and for Bi arXiv:2503.19488). A site's number counts its element's sites in the structure's order. The gradients are calculated with harder PAW data than usual, which can change the gradients at elements other than Bi by about a tenth.", "Spin–orbit coupling is left out, which can move the gradients at and beside Bi. In our tests it moved some heavy elements' by next to nothing, and Bi's in Bi₂Se₃ by over half."], "caution": "Some of these results are doubtful; see the notes after them.", "structure": {"cell": {"a": 6.943, "b": 7.071, "c": 6.796}, "sites": [["Ba", "2a", 0, 0.2178, 0], ["Ga", "2a", 0, 0.6074, 0.3289], ["Bi", "2a", 0, 0.8873, 0.6178], ["Bi", "4b", 0.2489, 0.3043, 0.4875]], "relaxed_in": "r²SCAN+rVV10", "starting_structure": "a calculated one from the Alexandria database"}, "values": {"sites": {"Ba": {"Vzz_1e21_V_per_m2": 4.79, "asymmetry": 0.05, "isotope": "137Ba", "quadrupole_coupling_size_MHz": 27.3, "highest_NQR_line_MHz": 13.7}, "Ga": {"Vzz_1e21_V_per_m2": -2.72, "asymmetry": 0.68, "isotope": "69Ga", "quadrupole_coupling_size_MHz": 11.3, "highest_NQR_line_MHz": 6.05}, "Bi1": {"Vzz_1e21_V_per_m2": 74.2, "asymmetry": 0.2, "Vzz_axis": "at 88° to its shortest bond (to Ga)", "isotope": "209Bi", "quadrupole_coupling_size_MHz": 757, "highest_NQR_line_MHz": 126}, "Bi2": {"Vzz_1e21_V_per_m2": 39.3, "asymmetry": 0.39, "Vzz_axis": "at 45° to its shortest bond (to Ga)", "isotope": "209Bi", "quadrupole_coupling_size_MHz": 401, "highest_NQR_line_MHz": 66.0}}}, "ground_state": {"method": "r²SCAN+rVV10", "program": "dft", "energy_above_hull_meV_per_atom": 144, "magnetic_order": "none"}, "notes_on_the_results": {"notes": ["By Löwdin's projections, Bi1's p orbital along the axis of Vzz holds 0.89 electrons, and the two across it 1.15 each on average; Bi2's p orbital along the axis of Vzz holds 0.94 electrons, and the two across it 1.12 each on average. These counts move charge from anions to cations, so they compare only between sites with like neighbours, and to about 0.03 electron. In our tests such counts followed large changes of a gradient, but not always those of about 10%.", "At Ba and Ga, a coarser mesh of k-points may change the gradient by up to a quarter, or by 0.04 × 10²¹ V/m² where it is small."]}, "run_times": {"this_property": ["r²SCAN+rVV10 single point with electric field gradients, 2 runs (10 atoms, 800 eV cutoff): 1.8 min (588 k-points) and 2.6 min (1,200 k-points) on 16 vCPUs (AMD EPYC).", "r²SCAN+rVV10 single point (10 atoms, 250 k-points): 20 s on 16 vCPUs (AMD EPYC).", "Together these used 76 vCPU-minutes."]}}